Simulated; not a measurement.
{"formula": "FeAsSe", "space_group": "P2_1", "property": "band gap", "method": {"name": "HSE06, without phonons or spin–orbit coupling, but for the values that name the coupling", "program": "dft", "known_error": "In our tests on eight compounds of Cr, Fe, Co or Ni without moments, HSE06's gap was always wider than the measured one, by 0.5 to 2.3 eV, about as much as it lay above plain r²SCAN's."}, "notes": ["If this gap lies between the filled and the empty d levels of Fe, HSE06 may overstate it, since in pyrite it sets such levels over 1 eV farther apart than GW does (Zhang and Jiang, 2021, Front. Chem. 9, 747972).", "HSE06's band edges were sought on its k-mesh, at points where the ground state's bands lie at or near their edges, and where its own levels pointed to a narrower gap. So a place that symmetry doesn't fix is usually taken from those bands, and is only rough.", "Coordinates of k are in the reciprocal axes of the conventional cell."], "structure": {"cell": {"a": 5.914, "b": 5.842, "c": 5.967, "beta": 113.57}, "sites": [["Fe", "2a", 0.2234, 0, 0.4619], ["Fe", "2a", 0.2267, 0.4971, 0.9604], ["As", "2a", 0.1516, 0.1418, 0.0797], ["As", "2a", 0.3518, 0.6364, 0.3767], ["Se", "2a", 0.157, 0.3691, 0.5752], ["Se", "2a", 0.3497, 0.874, 0.8803]], "relaxed_in": "r²SCAN", "starting_structure": "a calculated one from the Open Quantum Materials Database"}, "values": {"band_gap_eV": 1.63, "gap_type": "indirect", "valence_top_at": "near k = (0.46, 0, −0.22)", "conduction_bottom_at": "near k = (0, 0.12, 0.25)", "least_direct_gap_eV": 1.72, "least_direct_gap_at": "zone-boundary point k = (0.5, 0, 0)", "band_gap_with_spin_orbit_eV": 1.63}, "measured": ["Measured on FeAsSe (arsenopyrite type, P21/c): band gap 0.6 eV (ceramic, thermal gap, from resistivity at 600-900 K, resistivity vs temperature).", "Measured on FeAsSe (P21/c): band gap 0.6 eV (Arrhenius slope of resistivity).", "Measured on FeAsSe (arsenopyrite type, P21/c): band gap 0.6 eV (ceramic, thermal gap, from data at 600-900 K, resistivity versus temperature)."], "ground_state": {"method": "r²SCAN", "program": "dft", "energy_above_hull_meV_per_atom": 62, "band_gap_eV": 0.79, "magnetic_order": "none"}, "notes_on_the_results": {"notes": ["Spin–orbit coupling doesn't change the gap in r²SCAN on this structure, and so is taken not to change HSE06's."]}, "run_times": {"this_property": ["HSE06 single point with band energies, 2 runs (12 atoms, 80 k-points): 47 s (bands at 1 k-point) and 58 s (bands at 7 k-points) on 16 vCPUs (AMD EPYC).", "r²SCAN+SOC single point with band energies (12 atoms, 72 k-points, with a search for the band edges over many further k-points): 81 s on 16 vCPUs (AMD EPYC).", "Together these used 50 vCPU-minutes.", "Of these, the runs added for a study of the band edges with spin–orbit coupling (methods run: r²SCAN+SOC) used 22 vCPU-minutes.", "A calculation may also rest on runs that weren't added for it."]}}